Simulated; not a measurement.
{"material": "amorphous SiO₂/largely crystalline HfO₂ with an oxide layer of 50% Dy and 50% Ra, at 3.6×10¹⁴ cations/cm²", "family": "thinner and thicker dipole layers between amorphous silica and largely crystalline hafnia", "design": {"dopant": "Ra", "codopant": "Dy", "share": 50, "cations": 4}, "added_cations_1e14_per_cm2": {"Dy": 1.81, "Ra": 1.81}, "method": "Learned potentials made this structure. NEP89 quenched the two films, and PET-MAD relaxed them, and then, with every mass set to 25 u, melted the middle of the stack at 5000 K, held it at 3200 K for 4.5 ps, cooled it to 1400 K in 9 ps and then to 100 K, and relaxed it. r²SCAN in our DFT code at 500 eV (PAW, Γ point, dipole correction) then relaxed it for up to 12 steps, towards 0.12 eV/Å. Atoms tagged 0 stayed where the potentials put them, and those tagged 2 moved as one body. The undoped stacks' and crystalline oxides' values were calculated beforehand in our DFT code, with the same PAW files. A threshold shift is the vacuum step of a blank, which is the same stack with a layer of HfO₂, less this stack's. The learned potential is poor for open 4f shells, so it melted Y in place of Dy, and only the DFT relaxation tells the two apart. There Dy is trivalent, with its 4f electrons held in the core, so their levels are left out of the gap. The blank's layer has as many cations as this one. What HSE06 adds to the blank is taken from a blank with eight. No cell was tested for whether bonds still join the silica to the hafnia.", "check_against_measurements": "At this dose the method failed its check. With La, Al and Y, mean shifts from the blank were 0.165 V off, where predicting no shift gives 0.166, though the three came out in the measured order. From the stack with no layer, which wasn't the check's zero, they were 0.05 V off. The measured values were interpolated or scaled from other doses, and the other elements and quantities are unchecked at this one. Measured with Dy alone, in other stacks: about −0.25 V from a 1 nm cap, of which an unknown share reached the interface (Van Elshocht et al., Journal of Vacuum Science and Technology B 27, 209, 2009). No measured shift was compared for Ra.", "limits": "There is no silicon channel, gate metal or fixed charge, and the layer was put at the interface by hand. The potentials have no explicit long-range electrostatics. PET-MAD's energies favour large dipoles more than r²SCAN's do, so it probably exaggerates differences between layers. The slab's free faces can set its gap. The melt's height is fixed by an assumed volume for each oxide, which the added thickness mostly repeats.", "note": "This is one small glass. Its step scatters from glass to glass by 0.6 to 1.2 V, depending on the layer, so only the mean of many is a prediction. A state's shares are as our DFT code divides it among the atoms, and another division would give other shares.", "caution": "Some of these results are doubtful; see the notes after them.", "zero_of_the_shifts": "The blank only adds HfO₂ to HfO₂, which should shift nothing, yet its vacuum step lies 0.21 ± 0.05 V from that of the stack with no layer, for an unknown cause. So the zero of these shifts is unsure by about that much, and those from the blank were mostly more negative than the measured ones.", "threshold_shift_of_all_cells_V": {"mean": -0.518, "standard_error": 0.079, "cells": 128, "mean_from_the_stack_with_no_layer": -0.305}, "r2SCAN": {"vacuum_step_hafnia_less_silica_eV": -0.53, "slab_gap_eV": 4.279, "highest_filled_state_shares": {"O": 0.94, "Si": 0.03, "Hf": 0.01, "Dy": 0.01, "Ra": 0.01}, "lowest_empty_state_shares": {"O": 0.49, "Si": 0.03, "Hf": 0.4, "Dy": 0.06, "Ra": 0.01}, "threshold_shift_V": -0.457, "largest_force_left_eV_per_angstrom": 0.874, "dopants": {"Dy": {"effective_coordination_number": 5.04, "oxygen_bond_angstrom": 2.265, "share_of_its_oxygens_on_Si": 0.67, "share_of_its_oxygens_on_Hf": 0.58}, "Ra": {"effective_coordination_number": 5.99, "oxygen_bond_angstrom": 2.807, "share_of_its_oxygens_on_Si": 0.21, "share_of_its_oxygens_on_Hf": 0.93}}, "Si_O_Si_bridges": 43, "oxygens_on_one_Si": 10, "O_O_bonds": 0}, "structure_from_the_learned_potentials": {"cell_angstrom": [10.5, 10.5, 28.0], "elements": "O O Si O O O O O O Si Si O Si Si Si O O O Si O O O Si O O O Si Si O O Si O O O Si O Si O O Si O O O O O Si O Si O Si Si O O Si Si Si O O O O O Si O O O O Si Si O O O O Hf Hf O Hf O O Hf O Hf O O Hf Hf O Hf O Hf O O O O O O Hf O O O O O Hf O Hf O O Hf Hf O O Hf O O O O O O O O O Hf O O O O Hf O O Hf Hf Hf O O Hf O Hf Hf O O O O O Hf O O O O O Dy Dy Ra Ra O", "tags": "100001000111110101000100000111101001000111011101100111001001000100101010111212121111222121222211111122111121212122212122121122121111222222221122111111111", "positions_angstrom": [[5.5, 4.304, 10.208], [2.27, 1.735, 8.4], [4.449, 5.534, 6.202], [8.019, 7.15, 5.209], [8.524, 3.012, 6.434], [0.086, 4.672, 10.564], [5.318, 6.712, 5.461], [0.569, 9.319, 8.65], [6.514, 10.289, 7.7], [2.916, 0.804, 9.577], [0.316, 8.29, 11.836], [5.966, 8.582, 9.862], [0.43, 0.802, 11.496], [4.454, 0.812, 11.952], [6.81, 8.898, 8.517], [8.179, 4.739, 14.681], [5.598, 1.404, 5.837], [8.343, 9.022, 9.174], [6.651, 0.181, 6.102], [6.735, 7.722, 7.407], [9.37, 0.597, 7.853], [6.056, 1.039, 12.274], [8.494, 4.187, 7.546], [1.124, 5.967, 8.325], [9.398, 8.479, 6.9], [2.342, 7.92, 7.178], [1.857, 1.486, 6.812], [9.584, 3.437, 10.205], [6.461, 8.6, 12.39], [2.815, 5.816, 13.334], [7.095, 3.765, 14.069], [7.057, 4.287, 8.247], [4.327, 7.205, 11.582], [2.818, 5.676, 6.108], [5.484, 4.293, 8.592], [3.467, 1.139, 13.2], [4.62, 2.615, 6.334], [8.17, 0.663, 5.665], [8.886, 5.684, 7.13], [5.219, 8.514, 11.392], [10.297, 9.775, 11.33], [7.369, 6.045, 10.939], [1.88, 10.378, 6.58], [4.22, 9.739, 11.62], [10.099, 1.996, 10.779], [0.864, 5.964, 9.954], [4.791, 5.529, 7.797], [2.849, 6.735, 12.08], [8.34, 10.365, 13.728], [1.972, 9.331, 7.813], [1.638, 6.504, 6.858], [8.09, 3.565, 10.807], [1.818, 0.636, 10.731], [6.831, 4.565, 11.152], [9.27, 1.555, 6.53], [6.573, 7.714, 5.787], [10.487, 7.286, 10.536], [0.367, 1.914, 6.253], [4.869, 4.063, 5.602], [7.863, 2.297, 13.741], [4.868, 2.918, 7.936], [9.285, 6.987, 6.248], [3.149, 9.836, 8.805], [6.384, 4.252, 12.691], [9.59, 3.572, 8.574], [6.321, 9.27, 5.315], [7.064, 0.843, 13.546], [9.541, 9.507, 8.156], [4.154, 1.437, 10.438], [3.066, 2.214, 6.015], [1.842, 8.127, 12.317], [0.346, 6.641, 5.857], [6.098, 2.173, 16.793], [8.37, 4.662, 18.678], [3.093, 5.474, 19.049], [3.138, 0.742, 21.253], [6.822, 3.424, 18.263], [8.388, 9.834, 20.775], [4.588, 10.003, 18.662], [6.637, 7.429, 22.788], [2.107, 10.484, 14.35], [8.142, 1.344, 16.721], [0.17, 3.46, 14.884], [6.644, 6.948, 17.056], [10.138, 5.99, 21.265], [3.134, 4.616, 22.738], [8.392, 3.325, 22.361], [1.254, 5.444, 16.784], [4.89, 8.577, 22.359], [6.605, 5.958, 19.078], [1.39, 7.106, 20.972], [4.887, 1.86, 20.968], [4.889, 7.108, 20.97], [3.136, 9.866, 22.721], [0.198, 9.746, 15.015], [8.419, 0.09, 18.217], [5.973, 3.332, 15.158], [3.525, 9.199, 14.854], [2.759, 9.502, 17.881], [1.798, 1.073, 15.939], [10.137, 7.428, 22.787], [3.138, 5.989, 21.265], [10.001, 6.993, 15.387], [1.725, 0.846, 18.017], [6.875, 8.083, 15.323], [8.702, 9.035, 17.067], [6.637, 5.992, 21.262], [5.296, 9.436, 15.616], [10.142, 2.175, 22.781], [10.158, 5.779, 19.218], [8.388, 8.58, 22.36], [5.176, 5.738, 16.846], [8.393, 4.584, 20.782], [1.392, 1.86, 20.963], [1.384, 9.831, 20.774], [8.354, 5.935, 17.132], [6.64, 9.872, 22.731], [1.756, 2.778, 18.114], [4.894, 9.832, 20.775], [10.143, 4.618, 22.739], [9.863, 4.999, 15.841], [3.138, 2.172, 22.788], [6.578, 0.439, 19.029], [9.778, 3.805, 17.587], [4.884, 4.582, 20.782], [4.888, 3.325, 22.363], [10.318, 0.512, 18.806], [6.639, 4.618, 22.733], [4.917, 4.658, 18.536], [9.041, 8.597, 14.877], [1.248, 4.551, 18.573], [4.916, 0.492, 16.925], [8.387, 7.108, 20.97], [10.14, 0.74, 21.255], [6.638, 2.178, 22.784], [1.388, 8.575, 22.359], [6.638, 0.743, 21.256], [3.141, 7.426, 22.791], [10.138, 9.87, 22.73], [8.39, 1.859, 20.968], [2.275, 6.09, 10.684], [3.319, 0.975, 19.231], [1.391, 3.324, 22.361], [1.388, 4.58, 20.78], [5.49, 8.546, 17.53], [6.115, 0.574, 14.825], [9.619, 7.928, 12.886], [0.67, 1.036, 13.079], [8.091, 7.912, 11.258], [9.789, 1.532, 14.894], [0.734, 7.886, 17.701], [2.967, 3.974, 15.007], [4.442, 3.124, 17.426]]}, "structure_after_r2SCAN": {"cell_angstrom": [10.5, 10.5, 28.0], "elements": "O O Si O O O O O O Si Si O Si Si Si O O O Si O O O Si O O O Si Si O O Si O O O Si O Si O O Si O O O O O Si O Si O Si Si O O Si Si Si O O O O O Si O O O O Si Si O O O O Hf Hf O Hf O O Hf O Hf O O Hf Hf O Hf O Hf O O O O O O Hf O O O O O Hf O Hf O O Hf Hf O O Hf O O O O O O O O O Hf O O O O Hf O O Hf Hf Hf O O Hf O Hf Hf O O O O O Hf O O O O O Dy Dy Ra Ra O", "tags": "100001000111110101000100000111101001000111011101100111001001000100101010111212121111222121222211111122111121212122212122121122121111222222221122111111111", "positions_angstrom": [[5.549, 4.417, 10.207], [2.27, 1.735, 8.4], [4.449, 5.534, 6.202], [8.019, 7.15, 5.209], [8.524, 3.012, 6.434], [0.131, 4.597, 10.563], [5.318, 6.712, 5.461], [0.569, 9.319, 8.65], [6.514, 10.289, 7.7], [2.944, 0.812, 9.544], [0.369, 8.249, 11.622], [5.978, 8.699, 9.88], [0.426, 0.787, 11.387], [4.586, 0.902, 11.761], [6.81, 8.898, 8.517], [8.793, 4.418, 14.276], [5.598, 1.404, 5.837], [8.34, 9.029, 9.173], [6.651, 0.181, 6.102], [6.735, 7.722, 7.407], [9.37, 0.597, 7.853], [6.216, 1.028, 11.888], [8.494, 4.187, 7.546], [1.124, 5.967, 8.325], [9.398, 8.479, 6.9], [2.342, 7.92, 7.178], [1.857, 1.486, 6.812], [9.579, 3.432, 10.195], [6.15, 8.606, 12.498], [2.99, 5.958, 13.318], [7.511, 3.59, 13.832], [7.057, 4.287, 8.247], [4.247, 7.234, 11.264], [2.818, 5.676, 6.108], [5.484, 4.293, 8.592], [3.687, 1.351, 13.036], [4.62, 2.615, 6.334], [8.17, 0.663, 5.665], [8.886, 5.684, 7.13], [5.084, 8.57, 11.315], [10.365, 9.745, 11.162], [7.361, 6.265, 11.057], [1.88, 10.378, 6.58], [4.14, 9.848, 11.495], [10.014, 1.941, 10.698], [0.876, 5.888, 9.937], [4.791, 5.529, 7.797], [2.872, 6.732, 11.979], [8.382, 10.011, 12.9], [1.972, 9.331, 7.813], [1.638, 6.504, 6.858], [8.111, 3.724, 10.75], [1.853, 0.698, 10.693], [6.889, 4.75, 11.146], [9.27, 1.555, 6.53], [6.573, 7.714, 5.787], [10.532, 7.24, 10.375], [0.367, 1.914, 6.253], [4.869, 4.063, 5.602], [8.196, 2.099, 13.341], [4.868, 2.918, 7.936], [9.285, 6.987, 6.248], [3.149, 9.836, 8.805], [6.555, 4.24, 12.676], [9.59, 3.572, 8.574], [6.321, 9.27, 5.315], [7.314, 0.714, 13.072], [9.541, 9.507, 8.156], [4.212, 1.505, 10.275], [3.066, 2.214, 6.015], [1.885, 8.124, 12.116], [0.346, 6.641, 5.857], [6.537, 2.148, 16.758], [8.851, 4.766, 18.257], [3.561, 5.66, 18.649], [3.602, 0.932, 20.843], [7.262, 3.532, 18.096], [8.852, 10.024, 20.364], [4.951, 10.049, 18.253], [7.1, 7.619, 22.378], [2.344, 10.598, 14.087], [8.564, 1.291, 16.447], [0.81, 3.558, 14.58], [7.181, 7.12, 16.798], [10.601, 6.18, 20.854], [3.598, 4.806, 22.328], [8.855, 3.515, 21.951], [1.713, 5.56, 16.417], [5.353, 8.767, 21.948], [7.138, 6.148, 18.711], [1.853, 7.296, 20.562], [5.35, 2.051, 20.557], [5.352, 7.298, 20.56], [3.6, 10.056, 22.311], [0.325, 9.964, 14.888], [8.829, 0.075, 17.987], [6.563, 3.171, 15.058], [3.738, 9.297, 14.518], [3.129, 9.632, 17.554], [2.131, 1.165, 15.669], [10.6, 7.618, 22.377], [3.602, 6.179, 20.854], [10.382, 7.132, 15.106], [2.135, 0.988, 17.732], [7.316, 8.165, 15.004], [8.902, 8.882, 17.034], [7.101, 6.182, 20.851], [5.588, 9.395, 15.184], [10.606, 2.366, 22.371], [10.602, 5.902, 18.795], [8.852, 8.77, 21.949], [5.712, 5.862, 16.496], [8.857, 4.774, 20.371], [1.856, 2.05, 20.552], [1.847, 10.022, 20.364], [8.72, 5.876, 16.613], [7.104, 10.062, 22.32], [2.199, 2.917, 17.744], [5.357, 10.023, 20.365], [10.606, 4.808, 22.328], [10.401, 5.094, 15.452], [3.602, 2.362, 22.378], [6.97, 0.652, 18.614], [10.227, 3.856, 17.171], [5.347, 4.772, 20.372], [5.351, 3.515, 21.952], [10.722, 0.623, 18.469], [7.102, 4.809, 22.322], [5.4, 4.825, 18.154], [9.347, 8.66, 14.628], [1.746, 4.705, 18.185], [5.316, 0.5, 16.521], [8.85, 7.299, 20.56], [10.604, 0.931, 20.844], [7.102, 2.368, 22.374], [1.852, 8.766, 21.949], [7.102, 0.933, 20.846], [3.604, 7.616, 22.38], [10.601, 10.06, 22.319], [8.853, 2.05, 20.558], [2.27, 5.919, 10.691], [3.799, 1.119, 18.83], [1.854, 3.514, 21.95], [1.852, 4.77, 20.369], [5.781, 8.578, 17.125], [6.46, 0.445, 14.392], [9.751, 7.848, 12.725], [0.741, 1.044, 12.94], [7.984, 8.274, 11.473], [10.158, 1.833, 14.79], [1.178, 8.009, 17.351], [3.551, 3.927, 14.758], [4.894, 3.212, 17.197]]}, "notes_on_the_results": {"known_limit": "Where our DFT code holds a lanthanide's 4f shell in the core, it uses pslibrary's PAW files with an added f projector. That projector was set by agreement with VASP, so a repeat in VASP isn't wholly independent. "}, "run_times": ["melt and quench of 2 cells with the learned potential PET-MAD, 64 runs (153 atoms): 2,595 to 5,361 s each on 4 vCPUs (AMD EPYC, Intel Xeon).", "r²SCAN relaxation in our DFT code, 128 runs (153 atoms): 208 to 2,687 s each on 16 vCPUs (AMD EPYC, Intel Xeon).", "HSE06 single point in our DFT code, 4 runs (153 atoms): 413 to 945 s each on 16 vCPUs (AMD EPYC, Intel Xeon)."]}